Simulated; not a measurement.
{"formula": "TaO(PO4)", "space_group": "Pnma", "property": "band gap under pressure", "method": {"name": "r²SCAN, from cells of slightly less and more volume with the shape and atoms relaxed, at 0 K", "program": "dft", "known_error": "In our tests of r²SCAN on nine mostly stiff crystals without moments, the gap's dE/d ln V was on average 1.0 eV from the measured one and its dE/dP 7 meV per GPa, though a soft crystal's error per GPa can be many times that."}, "notes": ["The slopes leave out spin–orbit coupling, which can change them.", "The remaining notes are on the crystal's structure and ground state.", "In a wide-gap oxide of Ti, V, Nb, Ta, Mo or W, the gap in r²SCAN is typically 0 to 15% below the measured edge of absorption, by our tests."], "caution": "Some of these results are doubtful; see the notes after them.", "structure": {"cell": {"a": 11.329, "b": 5.366, "c": 6.721}, "sites": [["Ta", "4c", 0.0625, 0.25, 0.1684], ["P", "4c", 0.346, 0.25, 0.9724], ["O", "4a", 0, 0, 0], ["O", "4c", 0.215, 0.25, 0.0295], ["O", "4c", 0.4186, 0.25, 0.1647], ["O", "8d", 0.1278, 0.5155, 0.3533]], "relaxed_in": "r²SCAN", "starting_structure": "a calculated one from the Materials Project"}, "values": {"gap_slope_with_pressure_meV_per_GPa": null, "gap_slope_with_log_volume_eV": null, "least_direct_gap_slope_with_log_volume_eV": null, "hydrostatic_bulk_modulus_GPa": 162}, "ground_state": {"method": "r²SCAN", "program": "dft", "energy_above_hull_meV_per_atom": 0, "band_gap_eV": 3.56, "band_gap_with_spin_orbit_eV": 3.5, "magnetic_order": "none"}, "notes_on_the_results": {"notes": ["With 2% less and more volume (steps of 0.02 in ln V), and the shape and atoms relaxed, the pressure changes by +3.25 and −3.22 GPa, which is a bulk modulus of 162 GPa. Each 1% of volume changes a by 0.27%, b by 0.36% and c by 0.37%.", "The r²SCAN gap changes by +70 meV when squeezed and by −79 meV when stretched. Those make no single slope. The squeezed side alone gives a dE/d ln V of −3.49 eV and the stretched side −3.96, and neither counts as a result.", "The least direct gap changes by +67 meV when squeezed and by −76 meV when stretched. Those make no single slope. The squeezed side alone gives a dE/d ln V of −3.36 eV and the stretched side −3.79, and neither counts as a result.", "The remaining notes are on the crystal's structure and ground state.", "The crystal's relaxation began in space group P2_1/m with 28 atoms in the primitive cell, and ended within 0.03 Å of the higher symmetry of space group Pnma."]}, "run_times": {"this_property": ["r²SCAN relaxation in a fixed cell, 7 runs (28 atoms, 96 k-points): from 14 s (1 step) to 39 s (7 steps) on 16 vCPUs (AMD EPYC), summing to 3.4 min.", "r²SCAN single point with band energies, 3 runs (28 atoms, 24 k-points, bands at 32 k-points): 8 to 10 s each on 16 vCPUs (AMD EPYC), summing to 26 s.", "Together these used 61 vCPU-minutes."]}}